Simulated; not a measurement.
{"formula": "Ni14PtAu", "space_group": "Amm2", "property": "orbital make-up of the electronic states", "method": {"name": "r²SCAN, with Löwdin's projections of the states", "program": "our DFT code", "known_error": "In our tests on 61 crystals, our DFT code and VASP agreed within 0.05 eV on a centre and 1 point on a share nine times in ten, but another choice of orbitals often changes a share by 10 to 60% of itself, and typically moves a centre by 0.1 eV, or by 0.3 for an early metal's d and 0.7 for a metal's p."}, "notes": ["Our DFT code projects the states on free atoms' orbitals, made orthogonal by Löwdin's method, and our own script averages over energy, so counts and shares are approximate.", "A shell's centre is the mean energy of the middle 80% of its filled states, over all its element's atoms, and its marks are the means around their 10% and 90% points. Its count includes its share of the bonds, so a formally empty shell has one too.", "Energies are from the Fermi level, and states are counted down to −12 eV. A shell may have gaps between its marks, so its centre is a mean and needn't be a level. Weight in a distant band can pull a mark far out, and the centre too.", "Densities of states are of both spins, and are converged to about 5%, except beside narrow peaks and in dips. Those at the Fermi level are averaged over about 0.1 eV, so beside a steep edge they take in its tail.", "The rest of the states lies in shells that aren't named, such as most elements' outer s, or in no orbital, as between the atoms. Most metals' empty p shells aren't projected on, so their neighbours' counts and shares take in part of that weight.", "These states are calculated without spin–orbit coupling, which would split Au 5d and Pt 5d.", "The remaining notes are on the crystal's structure and ground state.", "r²SCAN can give a metal moments that are too large, or that the real one lacks, and can choose the wrong order."], "structure": {"cell": {"a": 8.228, "b": 5.132, "c": 8.696}, "sites": [["Ni", "2a", 0, 0, 0], ["Ni", "2a", 0, 0, 0.5005], ["Ni", "4c", 0.24, 0, 0.1653], ["Ni", "4c", 0.2435, 0, 0.6663], ["Ni", "4d", 0, 0.2488, 0.7493], ["Ni", "4e", 0.5, 0.2497, 0.587], ["Ni", "8f", 0.2375, 0.2483, 0.9208], ["Pt", "2b", 0.5, 0, 0.8379], ["Au", "2b", 0.5, 0, 0.3373]], "relaxed_in": "r²SCAN", "starting_structure": "a calculated one from the Alexandria database"}, "values": {"filled_shells": {"Ni 3d": {"electrons_per_atom": 8.8, "centre_eV": -2.25, "lower_mark_eV": -4.2, "upper_mark_eV": -0.8}, "Pt 5d": {"electrons_per_atom": 9.1, "centre_eV": -4.08, "lower_mark_eV": -6.6, "upper_mark_eV": -1.1}, "Au 5d": {"electrons_per_atom": 9.6, "centre_eV": -5.81, "lower_mark_eV": -7.1, "upper_mark_eV": -2.4}}, "states_at_the_fermi_level_per_eV_per_atom": 0.87, "mean_states_per_eV_per_atom_in_ranges_from_the_fermi_level": {"−1.5 to 0 eV": 1.77, "−0.3 to 0 eV": 0.99, "0 to 0.3 eV": 0.92, "0 to 1.5 eV": 0.67}, "shares_at_the_fermi_level_percent": {"Ni 3d": 84, "Pt 5d": 3, "Au 5d": 1, "the rest": 11}, "states_at_the_fermi_level_per_eV_per_atom_of_its_element": {"Ni 3d": 0.84, "Pt 5d": 0.47, "Au 5d": 0.19}}, "ground_state": {"method": "r²SCAN", "program": "our DFT code", "energy_above_hull_meV_per_atom": 79, "magnetic_order": "ferromagnetic"}, "notes_on_the_results": {"notes": ["Within 1.5 eV of the Fermi level the density of states, per eV and atom and averaged over about 0.1 eV, is highest (2.93) at the lower end of that range. Within 1.5 eV of the Fermi level it is lowest (0.29) at the upper end of that range."]}, "run_times": {"this_property": ["Our DFT code, r²SCAN single point with density of states (16 atoms, 320 k-points, 1,800-point k-mesh for the density of states, spin-polarised): 3.1 min on 16 vCPUs (AMD EPYC)."]}}